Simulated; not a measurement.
{"material": "amorphous Zr₉₄Nb₆ oxide", "family": "amorphous high-κ oxides", "design": {"base": "Zr", "second": "Nb", "second_percent": 6, "third": null, "third_percent": 0, "fourth": null, "fourth_percent": 0, "nitrogen": 0}, "nominal_atomic_percent": {"Nb": 1.98, "O": 67.0, "Zr": 31.02}, "method": "One cell of this glass, which learned potentials quenched from the melt and DFT then relaxed. One cell's values scatter about the glass's. Springs kept the hot anions from pairing. So fast a quench leaves more disorder than a real glass has, and the composition may really crystallise or unmix. VASP then calculated the cells in r²SCAN+rVV10 at one k-point, without spin. A cell counts as relaxed if no force is over 0.15 eV/Å. A learned potential proposes how the ions follow a strain or a field, and directions in which it slides are pinned. That can leave one cell's modulus a fifth too high. The moduli are Voigt's averages, an upper bound. Neighbours are counted within 1.32 times the cation's usual distance to its three nearest anions, and their means are over the cations. The mean bond length averages each kind of bond's median. The formation energy is from the elements' crystals and molecules, whose runs had their own cutoff and k-meshes, with no correction. The electrons' responses are plain r²SCAN's. The spectrum is of independent electrons on a finer mesh, with the empty bands raised by HSE06's shift. Tauc's line is fitted where α is 30,000 to 200,000 per cm, and no gap is given where it ends well below the cells' lowest transitions. The index is at 633 nm, from ε∞ in a finite field, with that spectrum's dispersion.", "check_against_measurements": {"summary": "Against measurements on dense films and bulk glasses of oxides and oxynitrides, this method's mean error, and its root-mean-square error in a change, were: density 1% low and 5% (45 cases); Young's modulus 18% low and 21% (29 cases); index 1% high and 3% (34 cases); dielectric constant κ 3% low and 37% (76 cases); Tauc gap 13% low and 23% (31 cases, and 1 with no value). Over amorphous materials of all sorts, they were 1% high and 2% for 50 bond lengths, and 1% high and 13% for 53 coordination numbers. No formation energy or thermal conductivity was compared.", "properties": {"density": {"bar": "met", "least_change_taken_as_resolved": "12%"}, "Young's modulus": {"bar": "missed, with an error in a change of 21% (23% among films), against a bar of 11% and 64% for predicting no change", "least_change_taken_as_resolved": "26%"}, "refractive index": {"bar": "missed, with an error in a change of 4.1% among films, against a bar of 3.5% and 19% for predicting no change", "least_change_taken_as_resolved": "7%"}, "dielectric constant κ": {"bar": "missed, with an error in a change of 37% (45% among films), against a bar of 15% and 90% for predicting no change", "least_change_taken_as_resolved": "57%"}, "Tauc gap": {"bar": "missed, with an error in a change of 23%, against a bar of 9% and 39% for predicting no change", "least_change_taken_as_resolved": "26%"}, "mean bond length": {"bar": "missed, with an error in a change of 2.7% among films, against a bar of 2% and 22% for predicting no change", "least_change_taken_as_resolved": "4%"}, "mean coordination number": {"bar": "missed, with an error in a change of 13% (15% among films), against a bar of 10% and 69% for predicting no change", "least_change_taken_as_resolved": "17%"}}}, "known_limit": "In the comparison with measurements, five of nine films with much La or Zr had a calculated κ of 1.6 to 1.8 times the measured one, though two of LaLuO₃ had a third too little. So a rise in κ that comes from adding either may not be real.", "atoms_in_the_cell": {"Nb": 2, "O": 67, "Zr": 31}, "density_g_per_cm3": 5.361, "youngs_modulus_gpa": 128.68, "mean_coordination": 6.455, "mean_bond_length_angstrom": 2.121, "formation_energy_ev_per_atom": -3.575, "static_dielectric_constant": 23.967, "refractive_index": 2.189, "tauc_gap_ev": 4.65, "bulk_modulus_gpa": 109.428, "shear_modulus_gpa": 49.34, "electronic_dielectric_constant": 4.615, "hse06_gap_between_levels_at_gamma_ev": 4.678, "failures": [], "structure_from_the_learned_potential": {"cubic_cell_side_angstrom": 10.899, "positions_angstrom": {"Nb": [[10.399, 7.276, 5.947], [4.395, 6.444, 0.484]], "O": [[6.234, 6.128, 1.11], [9.67, 6.744, 10.136], [2.798, 6.204, 10.276], [10.691, 9.386, 0.469], [0.869, 2.225, 7.586], [8.921, 1.038, 0.243], [3.908, 3.564, 5.019], [3.919, 9.244, 8.217], [0.306, 0.352, 5.491], [4.801, 4.738, 10.062], [0.19, 4.259, 0.354], [10.861, 8.784, 7.075], [2.768, 6.993, 7.652], [2.875, 1.224, 4.324], [1.034, 10.691, 8.628], [0.604, 6.685, 1.295], [6.207, 8.521, 2.813], [1.109, 1.291, 0.002], [6.377, 10.825, 0.744], [9.964, 5.883, 7.243], [2.715, 3.869, 2.716], [8.586, 1.562, 4.033], [8.062, 8.842, 10.468], [8.59, 4.423, 8.689], [3.567, 6.285, 2.05], [9.372, 2.991, 6.05], [6.238, 3.237, 4.024], [8.67, 0.15, 6.365], [5.628, 0.734, 3.025], [8.864, 4.344, 3.241], [2.904, 0.721, 7.073], [0.502, 10.347, 2.938], [3.834, 6.465, 4.823], [7.798, 9.383, 4.729], [2.704, 3.265, 10.284], [3.513, 1.795, 1.349], [4.159, 1.109, 9.436], [8.979, 7.145, 2.169], [6.496, 5.868, 3.777], [3.244, 3.224, 7.722], [8.668, 6.597, 5.333], [1.647, 7.946, 3.281], [7.717, 2.718, 1.484], [0.965, 6.46, 5.334], [8.316, 4.871, 0.571], [7.016, 4.355, 6.322], [4.769, 5.604, 7.137], [4.681, 8.268, 0.342], [5.257, 3.558, 1.63], [2.58, 8.982, 5.836], [10.101, 8.471, 4.293], [5.973, 1.472, 6.501], [0.928, 7.955, 9.354], [1.118, 4.837, 8.591], [6.689, 2.182, 9.884], [8.516, 8.046, 7.709], [8.961, 10.436, 2.445], [6.574, 10.343, 8.356], [3.388, 9.878, 2.839], [5.295, 9.619, 6.14], [6.795, 6.493, 9.101], [0.883, 3.597, 5.466], [9.644, 2.209, 8.776], [6.396, 7.337, 6.251], [0.129, 2.141, 2.444], [9.283, 10.505, 8.908], [0.41, 4.873, 3.245]], "Zr": [[4.768, 0.17, 7.561], [4.717, 2.757, 10.705], [9.543, 10.556, 4.47], [7.693, 7.558, 3.78], [10.019, 5.306, 1.768], [0.783, 6.082, 10.137], [10.342, 3.203, 4.123], [7.383, 2.435, 5.604], [7.8, 6.008, 7.405], [2.191, 6.039, 3.619], [2.213, 1.586, 9.058], [5.341, 4.982, 5.27], [10.376, 0.637, 7.504], [9.917, 8.648, 9.254], [3.343, 5.081, 8.492], [7.251, 9.316, 6.663], [10.632, 0.382, 1.142], [7.486, 0.951, 2.256], [5.05, 9.691, 1.876], [7.537, 10.769, 10.011], [10.849, 8.374, 2.275], [4.286, 2.394, 3.201], [4.291, 7.719, 6.456], [1.717, 2.973, 1.245], [2.112, 10.16, 4.252], [2.439, 2.451, 5.986], [6.939, 4.469, 2.281], [7.695, 6.85, 10.735], [8.405, 3.048, 10.256], [10.384, 3.867, 7.652], [1.996, 8.97, 7.885]]}}, "structure_relaxed_by_dft": {"cubic_cell_side_angstrom": 10.816, "positions_angstrom": {"Nb": [[10.27, 7.257, 5.87], [4.34, 6.397, 0.39]], "O": [[6.016, 5.893, 1.218], [9.509, 6.924, 10.227], [2.678, 6.238, 10.13], [10.744, 9.318, 0.487], [0.823, 2.193, 7.597], [8.911, 1.019, 0.203], [3.853, 3.399, 5.039], [3.757, 9.071, 8.131], [0.086, 0.917, 5.287], [4.69, 4.659, 10.05], [10.73, 4.064, 0.205], [10.792, 9.125, 6.334], [2.598, 6.901, 7.462], [2.903, 1.058, 4.314], [0.672, 10.487, 8.652], [0.621, 6.477, 1.253], [6.575, 8.384, 2.347], [1.088, 1.312, 0.065], [6.196, 0.207, 0.647], [10.017, 5.874, 7.197], [3.098, 3.983, 2.595], [8.498, 1.607, 3.989], [7.981, 9.064, 10.523], [8.709, 4.517, 8.755], [3.445, 6.512, 1.934], [9.297, 2.985, 6.06], [6.216, 3.181, 4.084], [8.402, 0.36, 6.216], [5.69, 0.595, 3.099], [8.919, 4.427, 3.424], [2.629, 0.479, 7.126], [0.454, 10.173, 3.002], [3.819, 6.314, 4.783], [7.703, 9.278, 4.802], [2.647, 3.228, 10.268], [3.446, 1.782, 1.425], [4.078, 1.069, 9.402], [8.925, 7.008, 2.103], [6.466, 5.821, 3.852], [3.174, 3.07, 7.688], [8.547, 6.568, 5.417], [1.665, 7.886, 3.217], [8.234, 2.866, 1.608], [0.741, 6.356, 4.974], [8.161, 4.992, 0.616], [6.974, 4.303, 6.419], [4.677, 5.517, 7.146], [4.99, 8.141, 0.155], [5.68, 2.983, 1.632], [2.679, 8.868, 5.665], [9.805, 8.3, 4.061], [5.797, 1.514, 6.563], [0.681, 7.835, 8.89], [1.113, 4.746, 8.57], [6.756, 2.279, 9.88], [8.678, 7.989, 7.651], [8.832, 10.47, 2.432], [6.273, 10.168, 8.418], [3.504, 9.68, 2.572], [5.278, 9.552, 6.102], [6.856, 6.559, 9.255], [0.922, 3.639, 5.465], [9.462, 2.166, 8.666], [6.364, 7.33, 6.534], [0.264, 1.964, 2.498], [8.858, 10.391, 8.495], [0.669, 4.407, 2.896]], "Zr": [[4.63, 0.114, 7.46], [4.704, 2.64, 10.663], [9.44, 10.459, 4.425], [7.728, 7.509, 3.779], [9.919, 5.135, 1.761], [0.617, 6.116, 9.965], [10.31, 3.008, 4.169], [7.348, 2.339, 5.679], [7.787, 6.021, 7.54], [2.285, 5.87, 3.534], [2.105, 1.548, 9.089], [5.306, 4.838, 5.319], [10.173, 0.708, 7.349], [9.791, 8.839, 9.41], [3.222, 4.98, 8.446], [7.251, 9.285, 6.797], [10.563, 0.405, 1.23], [7.435, 1.134, 2.183], [5.219, 9.593, 1.693], [7.389, 0.179, 9.824], [10.791, 8.197, 2.224], [4.329, 2.239, 3.258], [4.255, 7.624, 6.505], [1.707, 3.04, 1.35], [2.245, 9.873, 3.999], [2.328, 2.292, 5.961], [6.952, 4.413, 2.372], [7.517, 7.086, 0.179], [8.565, 3.159, 10.293], [10.332, 3.866, 7.581], [1.848, 8.998, 7.611]]}}, "run_times": ["melt and quench on the learned potential PET-MAD-S 1.6 (with VASP's single points, to correct its pressure), 6 runs (100 atoms): 5,667 to 8,609 s each on 4 vCPUs (AMD EPYC).", "r²SCAN+rVV10 relaxation in VASP, 6 runs (100 atoms): 278 to 1,857 s each on 16 vCPUs (AMD EPYC, Intel Xeon).", "r²SCAN response to a field in VASP, 4 runs (100 atoms): 2,115 to 2,640 s each on 16 vCPUs (AMD EPYC, Intel Xeon).", "r²SCAN+rVV10 force constants in VASP, 4 runs (100 atoms): 465 to 1,065 s each on 16 vCPUs (AMD EPYC, Intel Xeon).", "r²SCAN+rVV10 elastic constants in VASP, 6 runs (100 atoms): 738 to 1,284 s each on 16 vCPUs (AMD EPYC, Intel Xeon).", "HSE06 levels in VASP, 4 runs (100 atoms): 183 to 360 s each on 16 vCPUs (AMD EPYC, Intel Xeon).", "r²SCAN optical spectrum in VASP, 4 runs (100 atoms): 673 to 1,058 s each on 16 vCPUs (AMD EPYC, Intel Xeon)."]}